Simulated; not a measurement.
{"formula": "C6H8MnN10O2", "space_group": "Aea2", "property": "magnetic ordering temperature, exchange couplings and magnons", "method": {"name": "r²SCAN+rVV10 fit to collinear orders' energies, with a classical Monte Carlo", "program": "The DFT code and UppASD 6.0.2", "known_error": "On insulators in our tests, it came within a quarter of the measured ordering temperature for 8 of 17, and was mostly too high."}, "notes": ["These values belong to the calculated collinear order, which may well not be the real one, and another order would have others.", "The couplings are from the energies of collinear orders, with the relaxed crystal held. 12 runs were made, in cells of up to 108 atoms. The k-meshes have 12 to 27 points.", "The Curie–Weiss temperature is much rougher than an ordering temperature, and can have the wrong sign where couplings compete.", "A coupling's neighbours are the number of such pairs that an atom of its first site has, on average.", "With the same couplings, quantum spins S would have mean-field and Curie–Weiss temperatures (S + 1)/S times as large as these classical ones.", "For Cr, Mn, Fe and Ni, r²SCAN's couplings are about 1.2 to 2.2 times too strong (judging by Alaei et al., arXiv:2504.15764). Classical spins order too low, which partly hides that in the temperature.", "The remaining notes are on the crystal's structure and ground state.", "Without a U, the gap in r²SCAN+rVV10 of a compound with moments on an open d shell can be several times too narrow.", "r²SCAN+rVV10 can choose the wrong magnetic order, or give one to a crystal that really has none."], "caution": "Some of these results are doubtful; see the notes after them.", "values": {"neel_temperature_K": 8.2, "mean_field_temperature_K": 19, "curie_weiss_temperature_K": -19, "model_keeps_the_order": true, "magnon_bandwidth_meV": 2.0, "fastest_magnon_speed_km_per_s": 1.4, "mean_spins_with_what_they_induce_μB": {"Mn": 5.0}, "chief_couplings": [{"pair": "Mn–Mn", "distance_Å": 6.49, "neighbours": 4, "spins": "opposed", "J_meV": -1.25}]}, "structure": {"cell": {"a": 9.486, "b": 12.083, "c": 8.851}, "sites": [["Mn", "4a", 0, 0, 0.0031], ["C", "8b", 0.0085, 0.1379, 0.4937], ["C", "8b", 0.0331, 0.2488, 0.5613], ["C", "8b", 0.2062, 0.3525, 0.7053], ["O", "8b", 0.0447, 0.1713, 0.0331], ["N", "8b", 0.1482, 0.2561, 0.651], ["N", "8b", 0.1672, 0.4555, 0.6681], ["N", "8b", 0.1575, 0.4592, 0.3218], ["N", "8b", 0.1856, 0.3517, 0.3007], ["N", "8b", 0.2439, 0.0215, 0.7441], ["H", "8b", 0.0526, 0.1397, 0.3794], ["H", "8b", 0.0622, 0.0734, 0.5569], ["H", "8b", 0.1039, 0.3786, -0.014], ["H", "8b", 0.1994, 0.1844, 0.6798]], "relaxed_in": "r²SCAN+rVV10", "starting_structure": "a measured one from the Crystallography Open Database"}, "ground_state": {"method": "r²SCAN+rVV10", "program": "dft", "energy_above_hull_meV_per_atom": 203, "magnetic_order": "antiferromagnetic"}, "notes_on_the_results": {"notes": ["They are fitted to E = −Σ J e·e over pairs of unit vectors, so a positive J favours parallel spins. There are 4 couplings, out to 8.9 Å, which take in those of longer bonds. Of the couplings, 3 are too small to tell from none, and taken as none. The fit misses the energies by 0.01 meV per spin, where those energies span 5.0 meV per spin.", "All of one atom's couplings add up to: Mn +4.98 meV. In such a sum each counts as positive where it favours this order. In the model, parallel spins lie 5.0 meV per spin above this order, with the structure held.", "In the model this order is stable against every small turn, so no spiral, canting or other order lies lower.", "In one direction its order has next to no stiffness, since its layers or chains are hardly coupled or since couplings cancel, and a lone layer or chain of such spins never quite orders. So the Monte Carlo's figure is only an estimate: the temperature at which the order spreads across the finite sample that was simulated, or across one of its layers. Whether and where the real crystal orders would depend on its anisotropy and on quantum fluctuations, which are left out.", "The magnons are from linear spin-wave theory without anisotropy. The long waves' speed in the slowest direction couldn't be settled.", "The remaining notes are on the crystal's structure and ground state.", "In rougher runs, whose k-points may differ, another magnetic order lies only 2.5 meV per Mn above the one that is given, and has a gap in r²SCAN+rVV10 that is about 0.3 eV narrower."]}, "run_times": {"this_property": ["r²SCAN+rVV10 single point, 12 runs (spin-polarised): from 18 s (54 atoms, 3×3×3 k-mesh) to 45 s (108 atoms, 12 k-points) on 16 vCPUs (AMD EPYC), summing to 6.8 min.", "UppASD, classical Heisenberg Monte Carlo temperature scan with the model's ground state and spin waves (2 spins and 4 couplings per cell, supercells of some thousands of spins): 28 s on 16 vCPUs (AMD EPYC).", "Together these used 1.9 vCPU-hours."]}}